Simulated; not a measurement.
{"formula": "YSiBr", "space_group": "P-3m1", "property": "band gap", "method": {"name": "HSE06, without phonons or spin–orbit coupling", "program": "dft", "known_error": "In our tests HSE06 closed several narrow gaps, of up to 0.3 eV, and an optical one of 0.75 eV. A zero can also be false where the real crystal has a lower symmetry."}, "notes": ["The calculation keeps the crystal's symmetry, so it could miss a gap that needs orbitals or charges to order, or atoms to pair."], "structure": {"cell": {"a": 4.019, "c": 10.527}, "sites": [["Y", "2c", 0, 0, 0.1803], ["Si", "2d", "1/3", "2/3", 0.01], ["Br", "2d", "1/3", "2/3", 0.6475]], "relaxed_in": "r²SCAN+rVV10", "starting_structure": "a calculated one from the Alexandria database"}, "values": {"band_gap_eV": 0.0}, "ground_state": {"method": "r²SCAN+rVV10", "program": "dft", "energy_above_hull_meV_per_atom": 6, "band_gap_eV": 0.0, "magnetic_order": "none"}, "run_times": {"this_property": ["HSE06 single point with band energies (6 atoms, 144 k-points, bands at 6 k-points): 19 s on 16 vCPUs (Intel Xeon)."]}}